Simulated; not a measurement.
{"property": "adsorption energy", "adsorbate": "ClF3", "adsorbate_name": "chlorine trifluoride", "adsorbate_formula": "ClF3", "surface": "bare bixbyite In₂O₃(111)", "series": ["Adsorption of fluorinating gases on bare bixbyite In₂O₃(111), changing the gas", "Adsorption of the compounds MF3 on bare bixbyite In₂O₃(111), changing the central atom M", "Adsorption of ClF3 on bare oxides, changing the oxide", "Adsorption of ClF3 on bixbyite In₂O₃(111), changing how the surface is ended"], "definition": "The energy of the slab with one adsorbate, less those of the relaxed clean slab and the free adsorbate, so that a negative one means binding. It has no zero-point, thermal or spin–orbit term.", "method": "Plane-wave PAW DFT, with a dipole correction and Gaussian smearing of 0.01 eV, extrapolated to none. r²SCAN+rVV10 relaxed the slabs at a cutoff of 570 eV with the Γ point. rev-vdW-DF2, RPBE-D3, HSE06-D3 and ωB97M-V are self-consistent single points on those structures, at 510 eV (570 for ωB97M-V). D3 is the dftd3 library's, with zero damping for RPBE and Becke–Johnson damping for HSE06. The free adsorbate is in a box, at Γ. The DFT code's cutoffs are the middle of a smooth edge, and its single points have its search for lower electronic states. The slab's runs have no spin, and that with the adsorbate was tested for a magnetic state.", "slab": "The slab was cut from the bulk crystal, with 3 trilayers, of which the lowest is held. Its back is bare and relaxed. Its cell has 72 O and 48 In, and one adsorbate on one side, which is 0.56 per nm².", "search": "The learned potential PET-MAD with D3 and another learned potential proposed poses from 208 starts and 48 further moves. DFT took a few steps in 13 trials, and went on to relax 3. The search was for the whole molecule, and didn't look for its reactions, whose products may lie much lower. Starts were put in contact, so a barrier may lie between the gas and a structure here.", "known_errors": "Against 25 measured energies of small molecules on bare MgO, TiO₂ and ZnO, r²SCAN+rVV10 passed our check. It missed them by 0.12 eV on average (20% of their mean), always binding too strongly, and changes between like cases by 0.08 eV (23%). The other methods' errors in the energies were 9% in rev-vdW-DF2, 17% in RPBE-D3, 24% in HSE06-D3 and 19% in ωB97M-V. None of those adsorbates had Cl or F, so this case counts as unchecked. In 76 adsorptions of molecules on silicon and, less often, its oxide and nitride, mostly weak ones, the mean differences from our values corrected to CCSD(T) were 8% (0.05 eV) for r²SCAN+rVV10, 10% for rev-vdW-DF2, 12% for ωB97M-V, 15% for RPBE-D3 and 17% for HSE06-D3. In 70 random cases, two searches that were at least as thorough as this one differed by over 0.05 eV in five (by up to 1.2 eV, or about 50%), and in a sixth only one of them found a minimum with the molecule whole. So a lower structure is missed in a few per cent or more. In 25 cases, 1.3 to 2 times the area moved the energy by 0.02 eV on average (1%), and 0.19 at most. In 27 cases on nine crystalline faces, a slab half as thick again moved it by 0.01 eV on average (1%) and 0.08 at most, but on rutile TiO₂(110) the thickness moved it by up to 0.3 eV (12%).", "doubts": ["Some of these results are doubtful; see the notes after them."], "adsorption_energy_eV": {"r²SCAN+rVV10": -1.75, "rev-vdW-DF2": -1.51, "RPBE-D3": -1.27, "HSE06-D3": -1.41, "ωB97M-V": -1.34}, "agreement": "The 5 functionals agree on the sign. They span 0.48 eV, or 27% of r²SCAN+rVV10's value.", "lower_product_from_another_start": {"about": "So in r²SCAN+rVV10 the whole adsorbate is at best metastable. The barrier to this wasn't calculated and may be high, and other products may lie lower.", "binding": "It is split into ClF2 (bonded to the surface's In and O) and F (bonded to the surface's In). Within the adsorbate 1 Cl–F bond opened. Within the slab 2 In–O bonds opened.", "energy_from_the_same_zero_eV": {"r²SCAN+rVV10": -4.12, "rev-vdW-DF2": -3.54, "RPBE-D3": -3.35, "HSE06-D3": -4.0, "ωB97M-V": -4.2}}, "in_r²SCAN+rVV10": {"geometry": {"about": "A bond here is a distance within 0.4 Å of the sum of two covalent radii, or 0.3 Å with H.", "binding": "1 of its F is bonded to 1 In of the surface; its Cl is bonded to 1 O of the surface.", "bonds_to_the_surface": {"adsorbate F (which had bonds to 1 Cl) to surface In (which had bonds to 5 O)": {"ang": [2.13], "bond_index_ICOBI": [0.33]}, "adsorbate Cl (which had bonds to 3 F) to surface O (which had bonds to 3 In)": {"ang": [1.91], "bond_index_ICOBI": [0.54]}}, "height_of_its_lowest_F_over_the_outermost_O_ang": 0.95, "its_most_changed_bonds_free_and_adsorbed_ang": {"Cl–F": [[1.713, 2.098], [1.614, 1.735], [1.713, 1.722]]}, "angles_free_and_adsorbed_deg": {"at its bonded Cl": [[87.7, 87.7, 175.5], [89.6, 100.1, 170.0]]}, "largest_move_in_the_slab_but_for_H_ang": {"In": 0.22}, "shortest_distance_to_its_periodic_images_ang": 10.61}, "parts_of_the_energy_eV": {"straining_the_slab": 0.53, "straining_the_adsorbate": 1.07, "joining_the_two_in_those_shapes": -3.35}, "rVV10's_term_within_the_whole_eV": -0.25, "bader_charges_e": {"net_on_the_adsorbate's_atoms": -0.42, "at_its_closest_bonds_before_and_after": {"adsorbate F (which had bonds to 1 Cl)": [-0.47, -0.65], "surface In (which had bonds to 5 O)": [1.9, 1.99], "adsorbate Cl (which had bonds to 3 F)": [1.31, 1.12], "surface O (which had bonds to 3 In)": [-1.26, -1.04]}}, "dipole_of_the_free_adsorbate_debye": 0.57, "shift_of_the_vacuum_level_on_adsorption_eV": 0.54, "vibrations": {"about": "Harmonic and unscaled. The slab is fixed but for atoms bonded to the adsorbate (unless 6.5 or more times as heavy as their partner), so some modes are partly the slab's. The zero-point change is with all of it fixed. The adsorbed list has only modes with over 12% of their kinetic energy on the adsorbate, so it may lack the Cl–O stretching against the surface, in which mostly the slab's lighter atom moves. Modes against the surface are rough, and those under 100 cm⁻¹ aren't listed.", "free_per_cm": [741, 699, 522, 418, 326, 309], "adsorbed_per_cm": [598, 578, 481, 463, 414, 374, 327, 283, 240, 176, 162, 147, 125, 115], "change_of_zero_point_energy_on_adsorption_eV": 0.02}, "structure": {"about": "In Å, from the slab's nearest atom, with z along the outward normal.", "cell_ang": [[14.324, 0.0, 0.0], [-7.162, 12.405, 0.0], [0.0, 0.0, 29.0]], "adsorbate": ["Cl -0.16 -0.43 1.86", "F -1.11 1.00 2.00", "F -0.36 -0.72 3.56", "F 0.97 -2.12 1.33"], "nearest_atoms_of_the_slab": ["O 0.00 0.00 0.00", "In 0.21 -2.29 -0.66", "In -1.89 1.08 -0.46", "O 2.09 -1.44 -1.25", "O -1.46 3.12 -0.12", "O -1.69 -3.02 -0.18", "O -3.31 -0.37 0.01", "O 0.54 -4.42 -1.03", "In 2.08 0.69 -0.51", "In 4.08 -2.01 -0.56"]}}, "orbital_levels_from_the_vacuum_eV": {"about": "A thin slab's edges differ from a thick crystal's, and may be those of either face. An empty level within 1.2 eV of the vacuum is left out.", "r²SCAN+rVV10": {"clean_slab_over_the_whole_zone": {"highest_filled": -6.5, "lowest_empty": -5.09}, "free_adsorbate": {"highest_filled": -8.42, "lowest_empty": -4.98}, "with_the_adsorbate_on_the_mesh": {"highest_filled": -7.02, "lowest_empty": -5.59, "shares_of_those_on_the_adsorbate": [0.0, 0.01]}}, "HSE06": {"clean_slab_over_the_whole_zone": {"highest_filled": -7.18, "lowest_empty": -4.79}, "free_adsorbate": {"highest_filled": -9.54, "lowest_empty": -4.42}, "with_the_adsorbate_on_the_mesh": {"highest_filled": -7.73, "lowest_empty": -5.32, "shares_of_those_on_the_adsorbate": [0.0, 0.01]}}}, "notes_on_the_results": {"doubts": ["It counts as whole, but has 1 Cl–F bond stretched by over 18%, and so has gone part of the way to a reaction."]}, "runs_below": "They are those on the slab with its adsorbate, and any that ran out of memory. The references' had like inputs, and are left out with their warnings. The first steps were stopped after six on purpose, which the DFT code can call a failure.", "run_times": ["relaxations with a learned potential, and not DFT (124 atoms): 26 s on one shared H100.", "search for poses with the learned potential PET-MAD-S 1.6.0 and D3 (124 atoms): 1,384 s on 16 vCPUs (AMD EPYC).", "r²SCAN+rVV10 first steps from several poses in the DFT code, 4 runs (124 atoms): 188 to 382 s each on 8 vCPUs (AMD EPYC).", "r²SCAN+rVV10 relaxation, 3 runs (124 atoms): 304 to 498 s each on 8 vCPUs (AMD EPYC, Intel Xeon).", "r²SCAN+rVV10 forces at displaced structures, for vibrations, in the DFT code (124 atoms): 1,549 s on 8 vCPUs (AMD EPYC).", "r²SCAN+rVV10 single point, 2 runs (124 atoms): 145 to 391 s each on 16 vCPUs (Intel Xeon).", "rev-vdW-DF2 and RPBE single points, 2 runs (124 atoms): 51 to 63 s each on 8 vCPUs (AMD EPYC).", "HSE06 single point, 2 runs (124 atoms): 565 to 648 s each on 8 vCPUs (AMD EPYC).", "run in the DFT code that needed more memory, 2 runs: 785 to 1,025 s each on 8 vCPUs (AMD EPYC, Intel Xeon).", "ωB97M-V single point, 2 runs (124 atoms): 946 to 1,211 s each on 16 vCPUs (AMD EPYC)."]}